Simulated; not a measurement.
{"material": "BiScO₃/PbHfO₃ on PbHfO₃(001)", "family": "junctions of perovskite oxides", "design": {"substrate": "PbHfO3", "face": "001", "first": "BiScO3", "second": "PbHfO3"}, "junction": "BiScO₃/PbHfO₃ on PbHfO₃(001)", "structure": "perovskite", "substrate": "PbHfO₃", "face": "(001)", "method": {"program": "dft", "version": "0.2.0 for most permittivities and relaxations of superlattices", "settings": "PAW at 520 eV. Each layer is relaxed in r²SCAN as a strained bulk crystal. Its band edges are those of a dielectric-dependent hybrid, which is PBE0 with its share of exact exchange set once to the inverse of the layer's electronic permittivity in r²SCAN. r²SCAN adds the shifts from a finer k-mesh and from spin–orbit coupling. The potentials at the atoms of an r²SCAN superlattice line up the two layers, whose middles are held while the interfaces relax, and the barriers are the mean of its two interfaces'."}, "check_against_measurements": {"summary": "The barrier for holes was compared with five measured junctions (Schafranek et al., 2011; Treske et al., 2015; Baniecki et al., 2017; Kim et al., 2019; Hoffmann et al., 2026), which are too few for a verdict. Two of the five are photoemission values that their authors think 0.3 and 0.4 eV too small, and two more junctions were left out since laboratories disagree. Its mean error was 0.58 eV in a value, more than the measured values' mean size of 0.34 eV, and 0.43 eV in a change between two junctions, which beats predicting no change (0.73 eV) only through one of the five. Two barriers calculated as 1.1 eV were measured as 0.16 and 0.30 eV, and one calculated as −0.54 eV as 0.15 eV. HSE06, which hadn't been chosen beforehand, did better on the same five, with 0.37 eV in a value and 0.16 eV in a change. The barrier for electrons did worse than predicting no change, with a mean error of 1.2 eV on six junctions, whose values were derived from valence offsets and gaps, or from tunnelling fits that their authors call underestimates (Kim et al., 2017 and 2019; Cho et al., 2021). Alloys and the gaps are unchecked.", "properties": {"barrier for holes": {"bar": "missed, with too few cases, an error in a change of 0.43 eV, against a bar of 0.35 and 0.73 for predicting no change, and an error in a value of 0.58 eV, against a bar of 0.17", "least_change_taken_as_resolved": "0.75 eV"}}, "failed": {"barrier for electrons": "an error in a change of 0.83 eV, against a bar of 0.13 and 0.27 for predicting no change"}}, "warnings": "An alloy is one small ordered cell, the interfaces are undoped, and the atoms don't vibrate. Whether a layer could be grown, or would relax its strain, separate or take another structure, is untested. Each bulk layer keeps a centre of inversion, so a ferroelectric is calculated unpolarised. The superlattice's free planes can polarise. In five junctions with a titanate, barring their moves in the plane changed the r²SCAN line-up by up to 0.05 eV. Relaxed in the DFT code's r²SCAN, eleven alloys' lattice constants lay from 0.1% below to 0.8% above the interpolated ones, so an alloy's strains can be out by that much. Two B cations in equal amounts are in rock-salt order, whose gap may be far from a random alloy's. The layers share an AO plane at one interface and a BO₂ plane at the other, and the barriers are the mean of the two. Those planes leave no charge even where the cations' valences differ, so any electron gas is left out.", "definitions": "The barrier for electrons is the second layer's conduction edge less the first's, and that for holes is the first's valence edge less the second's. Of the four methods, the last is the result, and the only one that the check against measurements speaks of. The substrate only sets the lattice in the plane. Strain is positive under tension, against a lattice that in an alloy is interpolated linearly between calculated ones.", "barriers_from_the_first_layer_into_the_second_eV": {"r²SCAN": {"electrons": 0.101, "holes": -0.17}, "HSE06": {"electrons": 0.052, "holes": -0.175}, "dielectric-dependent hybrid": {"electrons": 0.083, "holes": -0.162}, "that hybrid with spin–orbit coupling": {"electrons": 0.241, "holes": -0.185}}, "calculated_alignment": "staggered (type II)", "layers": [{"material": "BiScO₃", "is_an_ordered_model_of_an_alloy": false, "strains_along_the_cell_vectors_in_the_plane_percent": [2.05, 2.05], "principal_strains_in_the_plane_percent": [2.05, 2.05], "strain_along_the_growth_percent": -1.85, "mean_bonds_A": {"Sc–O": 2.141}, "mean_B_O_B_angles_degrees": {"in the plane": 144.0, "across the plane": 140.4}, "electronic_permittivity_r2scan": 6.05, "share_of_exact_exchange": 0.165, "orbitals_of_the_edges_r2scan": {"valence": {"O 2p": 0.747, "Sc 3d": 0.03, "Bi 6s": 0.183, "Bi 6p": 0.032}, "conduction": {"O 2s": 0.136, "O 2p": 0.13, "Sc 3s": 0.005, "Sc 4s": 0.018, "Sc 3d": 0.18, "Bi 6p": 0.53}}, "gap_eV": {"r²SCAN": 3.193, "HSE06": 3.819, "dielectric-dependent hybrid": 3.922, "that hybrid with spin–orbit coupling": 3.428}, "structure_before_relaxing_A": {"symbols": ["O", "O", "O", "O", "O", "O", "O", "O", "O", "O", "O", "O", "Sc", "Sc", "Sc", "Sc", "Bi", "Bi", "Bi", "Bi"], "cell": [[5.814, 0.0, 0.0], [0.0, 5.814, 0.0], [0.0, 0.0, 7.959322]], "positions": [[1.30815, 1.59885, -0.198977], [4.21515, 1.30815, 0.198977], [1.59885, 4.50585, -0.198977], [4.50585, 4.21515, 0.198977], [0.290708, 0.0, 1.989831], [2.616292, 2.907, 1.989831], [1.30815, 1.59885, 4.178639], [4.21515, 1.30815, 3.780684], [1.59885, 4.50585, 4.178639], [4.50585, 4.21515, 3.780684], [-0.290708, 0.0, 5.969492], [3.197708, 2.907, 5.969492], [0.0, 0.0, 0.0], [2.907, 2.907, 0.0], [0.0, 0.0, 3.979661], [2.907, 2.907, 3.979661], [2.907, 0.0, 1.989831], [0.0, 2.907, 1.989831], [2.907, 0.0, 5.969492], [0.0, 2.907, 5.969492]]}, "structure_after_relaxing_A": {"symbols": ["O", "O", "O", "O", "O", "O", "O", "O", "O", "O", "O", "O", "Sc", "Sc", "Sc", "Sc", "Bi", "Bi", "Bi", "Bi"], "cell": [[5.814, 0.0, 0.0], [0.0, 5.814, 0.0], [0.0, 0.0, 7.908344]], "positions": [[1.082956, 1.79475, 7.468206], [3.989956, 1.11225, 0.440138], [1.824044, 4.70175, 7.468206], [4.731044, 4.01925, 0.440138], [0.685787, 0.190272, 1.977086], [2.221213, 3.097272, 1.977086], [1.082956, 1.79475, 4.39431], [3.989956, 1.11225, 3.514034], [1.824044, 4.70175, 4.39431], [4.731044, 4.01925, 3.514034], [5.128213, -0.190272, 5.931258], [3.592787, 2.716728, 5.931258], [-0.0, 0.0, 0.0], [2.907, 2.907, 0.0], [0.0, 0.0, 3.954172], [2.907, 2.907, 3.954172], [2.938999, -0.193924, 1.977086], [-0.031999, 2.713076, 1.977086], [2.875001, 0.193924, 5.931258], [0.031999, 3.100924, 5.931258]]}}, {"material": "PbHfO₃", "is_an_ordered_model_of_an_alloy": false, "strains_along_the_cell_vectors_in_the_plane_percent": [0.0, 0.0], "principal_strains_in_the_plane_percent": [0.0, 0.0], "strain_along_the_growth_percent": -0.1, "mean_bonds_A": {"Hf–O": 2.089}, "mean_B_O_B_angles_degrees": {"in the plane": 159.4, "across the plane": 159.1}, "electronic_permittivity_r2scan": 5.77, "share_of_exact_exchange": 0.173, "orbitals_of_the_edges_r2scan": {"valence": {"O 2p": 0.765, "Pb 6s": 0.226}, "conduction": {"O 2s": 0.151, "O 2p": 0.065, "Hf 5s": 0.009, "Hf 6s": 0.007, "Hf 5d": 0.074, "Pb 6p": 0.692}}, "gap_eV": {"r²SCAN": 3.124, "HSE06": 3.696, "dielectric-dependent hybrid": 3.843, "that hybrid with spin–orbit coupling": 3.484}, "structure_before_relaxing_A": {"symbols": ["O", "O", "O", "O", "O", "O", "O", "O", "O", "O", "O", "O", "Hf", "Hf", "Hf", "Hf", "Pb", "Pb", "Pb", "Pb"], "cell": [[5.814, 0.0, 0.0], [0.0, 5.814, 0.0], [0.0, 0.0, 8.222]], "positions": [[1.30815, 1.59885, -0.205556], [4.21515, 1.30815, 0.205556], [1.59885, 4.50585, -0.205556], [4.50585, 4.21515, 0.205556], [0.290692, 0.0, 2.0555], [2.616308, 2.907, 2.0555], [1.30815, 1.59885, 4.316556], [4.21515, 1.30815, 3.905444], [1.59885, 4.50585, 4.316556], [4.50585, 4.21515, 3.905444], [-0.290692, 0.0, 6.1665], [3.197692, 2.907, 6.1665], [0.0, 0.0, 0.0], [2.907, 2.907, 0.0], [0.0, 0.0, 4.111], [2.907, 2.907, 4.111], [2.907, 0.0, 2.0555], [0.0, 2.907, 2.0555], [2.907, 0.0, 6.1665], [0.0, 2.907, 6.1665]]}, "structure_after_relaxing_A": {"symbols": ["O", "O", "O", "O", "O", "O", "O", "O", "O", "O", "O", "O", "Hf", "Hf", "Hf", "Hf", "Pb", "Pb", "Pb", "Pb"], "cell": [[5.814, 0.0, 0.0], [0.0, 5.814, 0.0], [0.0, 0.0, 8.213996]], "positions": [[1.283316, 1.622323, 7.927614], [4.190316, 1.284677, 0.286381], [1.623684, 4.529323, 7.927614], [4.530684, 4.191677, 0.286381], [0.377226, 0.03562, 2.053499], [2.529774, 2.94262, 2.053499], [1.283316, 1.622323, 4.393379], [4.190316, 1.284677, 3.820616], [1.623684, 4.529323, 4.393379], [4.530684, 4.191677, 3.820616], [5.436774, -0.03562, 6.160497], [3.284226, 2.87138, 6.160497], [0.0, -0.0, 0.0], [2.907, 2.907, 0.0], [0.0, -0.0, 4.106998], [2.907, 2.907, 4.106998], [2.946276, -0.061024, 2.053499], [-0.039276, 2.845976, 2.053499], [2.867724, 0.061024, 6.160497], [0.039276, 2.968024, 6.160497]]}}], "superlattice": {"thicknesses_A": {"BiScO₃": 21.7, "PbHfO₃": 26.7}, "atoms_held": [1, 3, 6, 8, 11, 14, 17, 20, 23, 26, 29, 31, 34, 36, 39, 42, 45, 48, 51, 53, 56, 59, 63, 66, 70, 73, 76, 79, 82, 85, 89, 92, 95, 98, 102, 105, 108, 111, 115, 118], "structure_before_relaxing_A": {"symbols": ["O", "O", "O", "O", "O", "O", "O", "O", "O", "O", "O", "O", "O", "O", "O", "O", "O", "O", "O", "O", "O", "O", "O", "O", "O", "O", "O", "O", "O", "O", "O", "O", "O", "Sc", "Sc", "Sc", "Sc", "Sc", "Sc", "Sc", "Sc", "Sc", "Sc", "Sc", "Bi", "Bi", "Bi", "Bi", "Bi", "Bi", "Bi", "Bi", "Bi", "Bi", "Bi", "O", "O", "O", "O", "O", "O", "O", "O", "O", "O", "O", "O", "O", "O", "O", "O", "O", "O", "O", "O", "O", "O", "O", "O", "O", "O", "O", "O", "O", "O", "O", "O", "O", "O", "O", "O", "O", "O", "O", "Hf", "Hf", "Hf", "Hf", "Hf", "Hf", "Hf", "Hf", "Hf", "Hf", "Hf", "Hf", "Hf", "Pb", "Pb", "Pb", "Pb", "Pb", "Pb", "Pb", "Pb", "Pb", "Pb", "Pb", "Pb", "Pb"], "cell": [[5.814, 0.0, 0.0], [0.0, 5.814, 0.0], [0.0, 0.0, 48.443433]], "positions": [[1.082956, 1.79475, 48.003295], [1.082956, 1.79475, 7.468206], [1.082956, 1.79475, 15.37655], [3.989956, 1.11225, 8.348482], [3.989956, 1.11225, 16.256826], [1.824044, 4.70175, 48.003295], [1.824044, 4.70175, 7.468206], [1.824044, 4.70175, 15.37655], [4.731044, 4.01925, 8.348482], [4.731044, 4.01925, 16.256826], [0.685787, 0.190272, 1.977086], [0.685787, 0.190272, 9.88543], [0.685787, 0.190272, 17.793774], [2.221213, 3.097272, 1.977086], [2.221213, 3.097272, 9.88543], [2.221213, 3.097272, 17.793774], [1.082956, 1.79475, 4.39431], [1.082956, 1.79475, 12.302654], [1.082956, 1.79475, 20.210998], [3.989956, 1.11225, 3.514034], [3.989956, 1.11225, 11.422378], [3.989956, 1.11225, 19.330722], [1.824044, 4.70175, 4.39431], [1.824044, 4.70175, 12.302654], [1.824044, 4.70175, 20.210998], [4.731044, 4.01925, 3.514034], [4.731044, 4.01925, 11.422378], [4.731044, 4.01925, 19.330722], [5.128213, 5.623728, 5.931258], [5.128213, 5.623728, 13.839602], [3.592787, 2.716728, 5.931258], [3.592787, 2.716728, 13.839602], [3.592787, 2.716728, 21.747946], [0.0, 0.0, -0.0], [0.0, 0.0, 7.908344], [0.0, 0.0, 15.816688], [2.907, 2.907, 7.908344], [2.907, 2.907, 15.816688], [0.0, 0.0, 3.954172], [0.0, 0.0, 11.862516], [0.0, 0.0, 19.77086], [2.907, 2.907, 3.954172], [2.907, 2.907, 11.862516], [2.907, 2.907, 19.77086], [2.938999, 5.620076, 1.977086], [2.938999, 5.620076, 9.88543], [2.938999, 5.620076, 17.793774], [5.782001, 2.713076, 1.977086], [5.782001, 2.713076, 9.88543], [5.782001, 2.713076, 17.793774], [2.875001, 0.193924, 5.931258], [2.875001, 0.193924, 13.839602], [0.031999, 3.100924, 5.931258], [0.031999, 3.100924, 13.839602], [0.031999, 3.100924, 21.747946], [1.283316, 1.622323, 23.515063], [1.283316, 1.622323, 31.729059], [1.283316, 1.622323, 39.943055], [4.190316, 1.284677, 24.087826], [4.190316, 1.284677, 32.301822], [4.190316, 1.284677, 40.515818], [4.190316, 1.284677, 0.286381], [1.623684, 4.529323, 23.515063], [1.623684, 4.529323, 31.729059], [1.623684, 4.529323, 39.943055], [4.530684, 4.191677, 24.087826], [4.530684, 4.191677, 32.301822], [4.530684, 4.191677, 40.515818], [4.530684, 4.191677, 0.286381], [0.377226, 0.03562, 25.854944], [0.377226, 0.03562, 34.06894], [0.377226, 0.03562, 42.282936], [2.529774, 2.94262, 25.854944], [2.529774, 2.94262, 34.06894], [2.529774, 2.94262, 42.282936], [1.283316, 1.622323, 28.194824], [1.283316, 1.622323, 36.40882], [1.283316, 1.622323, 44.622816], [4.190316, 1.284677, 27.622061], [4.190316, 1.284677, 35.836057], [4.190316, 1.284677, 44.050053], [1.623684, 4.529323, 28.194824], [1.623684, 4.529323, 36.40882], [1.623684, 4.529323, 44.622816], [4.530684, 4.191677, 27.622061], [4.530684, 4.191677, 35.836057], [4.530684, 4.191677, 44.050053], [5.436774, 5.77838, 21.747946], [5.436774, 5.77838, 29.961942], [5.436774, 5.77838, 38.175938], [5.436774, 5.77838, 46.389934], [3.284226, 2.87138, 29.961942], [3.284226, 2.87138, 38.175938], [3.284226, 2.87138, 46.389934], [0.0, 0.0, 23.801445], [0.0, 0.0, 32.015441], [0.0, 0.0, 40.229437], [2.907, 2.907, 23.801445], [2.907, 2.907, 32.015441], [2.907, 2.907, 40.229437], [2.907, 2.907, 0.0], [0.0, 0.0, 27.908443], [0.0, 0.0, 36.122439], [0.0, 0.0, 44.336435], [2.907, 2.907, 27.908443], [2.907, 2.907, 36.122439], [2.907, 2.907, 44.336435], [2.946276, 5.752976, 25.854944], [2.946276, 5.752976, 34.06894], [2.946276, 5.752976, 42.282936], [5.774724, 2.845976, 25.854944], [5.774724, 2.845976, 34.06894], [5.774724, 2.845976, 42.282936], [2.867724, 0.061024, 21.747946], [2.867724, 0.061024, 29.961942], [2.867724, 0.061024, 38.175938], [2.867724, 0.061024, 46.389934], [0.039276, 2.968024, 29.961942], [0.039276, 2.968024, 38.175938], [0.039276, 2.968024, 46.389934]]}, "structure_after_relaxing_A": {"symbols": ["O", "O", "O", "O", "O", "O", "O", "O", "O", "O", "O", "O", "O", "O", "O", "O", "O", "O", "O", "O", "O", "O", "O", "O", "O", "O", "O", "O", "O", "O", "O", "O", "O", "Sc", "Sc", "Sc", "Sc", "Sc", "Sc", "Sc", "Sc", "Sc", "Sc", "Sc", "Bi", "Bi", "Bi", "Bi", "Bi", "Bi", "Bi", "Bi", "Bi", "Bi", "Bi", "O", "O", "O", "O", "O", "O", "O", "O", "O", "O", "O", "O", "O", "O", "O", "O", "O", "O", "O", "O", "O", "O", "O", "O", "O", "O", "O", "O", "O", "O", "O", "O", "O", "O", "O", "O", "O", "O", "O", "Hf", "Hf", "Hf", "Hf", "Hf", "Hf", "Hf", "Hf", "Hf", "Hf", "Hf", "Hf", "Hf", "Pb", "Pb", "Pb", "Pb", "Pb", "Pb", "Pb", "Pb", "Pb", "Pb", "Pb", "Pb", "Pb"], "cell": [[5.814, 0.0, 0.0], [0.0, 5.814, 0.0], [0.0, 0.0, 48.443433]], "positions": [[1.09701, 1.803106, 48.288282], [1.082956, 1.79475, 7.468206], [1.045038, 1.81559, 15.392243], [3.989956, 1.11225, 8.348482], [3.950955, 1.09835, 16.23288], [1.677347, 4.603707, 48.141154], [1.824044, 4.70175, 7.468206], [1.805024, 4.709829, 15.380982], [4.731044, 4.01925, 8.348482], [4.673144, 4.066389, 16.292207], [0.473244, 0.290543, 2.003644], [0.685787, 0.190272, 9.88543], [0.674158, 0.257486, 17.764851], [2.274987, 3.040209, 1.992933], [2.221213, 3.097272, 9.88543], [2.245212, 3.052708, 17.776842], [1.010151, 1.838698, 4.339699], [1.082956, 1.79475, 12.302654], [1.029334, 1.816581, 20.060988], [4.006158, 1.175673, 3.552757], [3.989956, 1.11225, 11.422378], [3.994714, 1.097272, 19.299154], [1.7188, 4.67774, 4.443514], [1.824044, 4.70175, 12.302654], [1.639735, 4.571603, 20.159655], [4.462749, 4.23931, 3.456486], [4.731044, 4.01925, 11.422378], [4.761903, 3.948111, 19.534356], [5.103439, 5.631339, 5.965593], [5.128213, 5.623728, 13.839602], [3.580556, 2.722003, 5.941506], [3.592787, 2.716728, 13.839602], [3.458244, 2.880798, 21.773277], [0.019578, -0.084774, -0.047277], [0.0, 0.0, 7.908344], [-0.021212, -0.016652, 15.801489], [2.907, 2.907, 7.908344], [2.925444, 2.930082, 15.816513], [-0.028126, -0.022073, 3.986335], [0.0, 0.0, 11.862516], [0.008875, 0.036271, 19.76355], [2.908883, 2.930672, 3.962847], [2.907, 2.907, 11.862516], [2.841302, 2.866892, 19.786353], [3.169287, 5.563148, 2.013109], [2.938999, 5.620076, 9.88543], [2.94572, 5.646247, 17.751245], [5.916826, 2.45958, 1.920279], [5.782001, 2.713076, 9.88543], [5.867769, 2.639676, 17.836471], [2.878385, 0.179423, 5.917786], [2.875001, 0.193924, 13.839602], [0.047543, 3.087812, 5.950005], [0.031999, 3.100924, 13.839602], [-0.087582, 3.3025, 21.539003], [1.378615, 1.54218, 23.490958], [1.283316, 1.622323, 31.729059], [1.284201, 1.633305, 39.945367], [4.244571, 1.322678, 24.109325], [4.190316, 1.284677, 32.301822], [4.237805, 1.343451, 40.516232], [4.109179, 1.280508, 0.450182], [1.578037, 4.470553, 23.481226], [1.623684, 4.529323, 31.729059], [1.62061, 4.541013, 39.939869], [4.505511, 4.227265, 24.115015], [4.530684, 4.191677, 32.301822], [4.479613, 4.25028, 40.506613], [4.428593, 4.24506, 0.413861], [0.341979, -0.122813, 25.866902], [0.377226, 0.03562, 34.06894], [0.37906, 0.117681, 42.271182], [2.605833, 2.794798, 25.86098], [2.529774, 2.94262, 34.06894], [2.531695, 3.032145, 42.268903], [1.360823, 1.546481, 28.220385], [1.283316, 1.622323, 36.40882], [1.306442, 1.614417, 44.54383], [4.214223, 1.291752, 27.660001], [4.190316, 1.284677, 35.836057], [4.296857, 1.403712, 44.008304], [1.564553, 4.459889, 28.222212], [1.623684, 4.529323, 36.40882], [1.604898, 4.522847, 44.579121], [4.519533, 4.200318, 27.65393], [4.530684, 4.191677, 35.836057], [4.417356, 4.305082, 44.063035], [5.383283, 5.581897, 21.785558], [5.434276, 5.726071, 29.969681], [5.436774, 5.77838, 38.175938], [5.516514, 6.02656, 46.366139], [3.297111, 2.826519, 29.970287], [3.284226, 2.87138, 38.175938], [3.1949, 2.970213, 46.393973], [0.012265, 0.068387, 23.830975], [0.0, 0.0, 32.015441], [-0.007054, -0.01613, 40.22008], [2.898982, 2.936746, 23.804499], [2.907, 2.907, 32.015441], [2.910509, 2.896518, 40.217316], [2.878484, 2.887731, -0.014731], [0.011244, 0.036681, 27.928016], [0.0, 0.0, 36.122439], [-0.011884, -0.053222, 44.322571], [2.902446, 2.943423, 27.922314], [2.907, 2.907, 36.122439], [2.906233, 2.857745, 44.301172], [2.981886, 6.012539, 25.865056], [2.946276, 5.752976, 34.06894], [2.927273, 5.607585, 42.271584], [5.725611, 3.116037, 25.8459], [5.774724, 2.845976, 34.06894], [5.776543, 2.674901, 42.269958], [2.821866, 0.068878, 21.795367], [2.869887, 0.140961, 29.962155], [2.867724, 0.061024, 38.175938], [2.834004, -0.224511, 46.358877], [0.035033, 3.051217, 29.962284], [0.039276, 2.968024, 38.175938], [0.024676, 2.641369, 46.33365]]}}, "run_times": ["r²SCAN relaxation of a strained layer in the DFT code, 4 runs (20 atoms): 32 to 100 s each on 16 vCPUs (AMD EPYC, Intel Xeon).", "r²SCAN bands and permittivity of a strained layer in the DFT code, 2 runs (20 atoms): 83 to 128 s each on 16 vCPUs (AMD EPYC, Intel Xeon).", "r²SCAN, HSE06, dielectric-dependent hybrid and spin–orbit levels of a strained layer in the DFT code, 2 runs (20 atoms): 154 to 195 s each on 16 vCPUs (AMD EPYC, Intel Xeon).", "r²SCAN relaxation of the superlattice (120 atoms): 560 s on 16 vCPUs (AMD EPYC)."]}